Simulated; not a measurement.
{"formula": "MgBe2S3", "space_group": "Cc", "property": "point defect", "of": {"defect": "Be on Mg's site"}, "method": {"name": "HSE06 supercell at one k-point, with the atoms held where r²SCAN left them after a search in PBEsol, and corrected for its size", "program": "VASP 6.6.1, with our DFT code for the band gap and the permittivities, and pydefect 0.10.1 for the correction", "known_error": "This sort of defect wasn't checked systematically, but donors' levels deeper than 0.1 eV were 0.3 eV from measured ones on average, and anion vacancies' 0.5 eV; it binds localised holes less deeply than our study in r²SCAN, by up to 2 eV in the widest gaps."}, "notes": ["Charges from +2 to −2 were calculated, in a supercell of 48 atoms whose images lie 9.5 Å apart. There, at one mean-value k-point, away from Γ, VASP relaxed 18 defect structures with PBEsol, and then, with r²SCAN, the best at each charge that the defect held. A relaxation stops, often at its first step in the second functional, once it is predicted to gain under 4 meV more in the first or 8 meV in the second, and that gain is counted. One that runs out of steps may have up to 50 meV left. The size correction (after Kumagai and Oba) uses a static permittivity of 7.2 to 7.5 by axis.", "An electron that might trap itself beside it wasn't sought. Only the nearest neighbours are listed, so longer bonds may be left out.", "The remaining notes are on the crystal's structure and ground state.", "The gap in r²SCAN is typically 20 to 30% too narrow, by our tests."], "caution": "Some of these results are doubtful; see the notes after them.", "structure": {"cell": {"a": 6.264, "b": 10.977, "c": 6.203, "beta": 108.31}, "sites": [["Mg", "4a", 0, 0.0883, 0], ["Be", "4a", 0.0028, 0.4168, 0.994], ["Be", "4a", 0.4956, 0.243, 0.9931], ["S", "4a", 0.3538, 0.3978, 0.0944], ["S", "4a", 0.3583, 0.2302, 0.627], ["S", "4a", 0.4072, 0.0803, 0.1303]], "relaxed_in": "r²SCAN", "starting_structure": "a calculated one from the Alexandria database"}, "values": {"host_band_gap_eV": 4.12, "stable_charges": [0], "transition_levels": []}, "ground_state": {"method": "r²SCAN", "program": "our DFT code", "energy_above_hull_meV_per_atom": 66, "magnetic_order": "none"}, "notes_on_the_results": {"notes": ["VASP then ran HSE06 on three of the defect's structures and on the perfect cell, with the atoms held. Those are the states that were stable in r²SCAN or might become so, and the hybrid hasn't tested any other charge. The valence-band top is the perfect cell's highest level, moved by r²SCAN's step from its k-point to the true top, and the gap of 4.1 eV is HSE06's by our DFT code.", "The defect is neutral at every Fermi level, with no level found in the gap. No positive state was found to be stable in the gap (though the crossing (+2/0) lies only 0.02 eV inside the valence band). No negative state was found to be stable in the gap.", "Counting from the valence-band top, the study from r²SCAN's energies, in the same gap, has (+1/0) at 0.15 eV. That study's energy at a charge of +1 isn't plain r²SCAN's, whose self-interaction tends to spread a carrier. The trapped hole's energy is taken from its orbital, as calculated in the same structure without that carrier.", "At a charge of 0, it has 4 S at 2.11 to 2.19 Å, where Mg had 4 S at 2.40 to 2.43 Å.", "HSE06 often makes so wide a gap too narrow, by a few tenths of an eV or, in the widest, by over 2 eV, so levels may lie further from one edge or both than is given, and one just inside the true gap may be missed."]}, "run_times": {"this_property": ["Our DFT code, r²SCAN single point (12 atoms, 60 k-points): 6 s on 4 vCPUs (AMD EPYC).", "Our DFT code, HSE06 single point with band energies (12 atoms, 3×3×3 k-mesh, bands at 2 k-points): 29 s on 16 vCPUs (AMD EPYC).", "Our DFT code, r²SCAN single point with band energies (12 atoms, 108 k-points, bands at 4 k-points): 7 s on 16 vCPUs (Intel Xeon).", "Our DFT code, r²SCAN DFPT Γ-point phonons, permittivity and Born charges with their ground state (12 atoms, 60 k-points, further k-points of its own for the field's response): 31 s on 16 vCPUs (Intel Xeon).", "pydefect, finite-size charge corrections, 21 runs: 2 s each on 4 vCPUs, summing to 42 s.", "Its runs, timed or not, include those on the perfect crystal, and the semilocal search for the defect's structures."]}}